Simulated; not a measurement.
{"formula": "Ta2Co3Ge", "space_group": "P6_3/mmc", "property": "altermagnetism and spin splitting", "method": {"name": "r²SCAN", "program": "dft", "known_error": "Its classing of a given order agreed with a second analysis for all 137 antiferromagnets in our tests, so it is as sure as the calculated order and structure."}, "notes": ["The values leave out spin–orbit coupling.", "The remaining notes are on the crystal's structure and ground state.", "r²SCAN puts the magnetic metals Cr, Fe and Co too low in energy beside many of their compounds, so one that has been made can seem unstable, most of all where that element is among its competing phases.", "r²SCAN can give a metal moments that are too large, or that the real one lacks, and can choose the wrong order."], "structure": {"cell": {"a": 4.85, "c": 7.624}, "sites": [["Ta", "4f", "1/3", "2/3", 0.0603], ["Co", "6h", 0.8287, 0.6574, 0.25], ["Ge", "2a", 0, 0, 0]], "relaxed_in": "r²SCAN", "starting_structure": "a calculated one from the Materials Project"}, "values": {"is_altermagnet": false, "largest_spin_moment_within_a_sphere_μB": 1.05, "best_other_order_less_best_altermagnet_meV_per_magnetic_atom": -6.3}, "ground_state": {"method": "r²SCAN", "program": "dft", "energy_above_hull_meV_per_atom": 77, "magnetic_order": "antiferromagnetic"}, "notes_on_the_results": {"notes": ["In the calculated order, spins are opposed in 2/3 of the Co–Co pairs at 2.36 Å and in none at 2.49 Å. The real crystal's pattern can be another.", "It isn't an altermagnet, since a translation takes one spin's atoms to the other's, which makes the two spins' bands the same at every k-point. Of the orders that were searched, the best altermagnet lies 6.3 meV per Co higher. That compares the best order of each sort on the structure and k-points of the search's rougher runs, and so leaves out what each gains by relaxing."]}}